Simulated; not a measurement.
{"formula": "Ba2LaFeO6", "space_group": "Fm-3m", "property": "magnetic ground state among collinear orders", "method": {"name": "r²SCAN+U (U = 2.5 eV on Fe)", "program": "dft", "known_error": "On oxides and halides with a U in our tests, it told rightly whether a magnet has a net moment or is an antiferromagnet in 158 of 184, missed measured ordered moments by 0.3 μB on average, and gave an order to 10 of 11 that really have none. Its competing phases and elements may have used one too. Put on one zero, their energies agreed within 0.13 meV per atom in nine of ten, but about one magnetic run in fifty ended in another state."}, "notes": ["The moments are spins alone, and a site's is that within a sphere whose radius is about 0.4 of its atom's shortest bond.", "In our tests on oxides, the gap in r²SCAN with a U missed measured ones by 0.5 eV on average, and was about as often too wide as too narrow."], "caution": "Some of these results are doubtful; see the notes after them.", "values": {"magnetic_order": "antiferromagnetic", "kind_of_order_is_decided_in_this_method": true, "net_moment_μB_per_formula_unit": 0.0, "site_moments_μB": {"Fe": [2.8, -2.8]}, "list_of_orders": [{"order": "the ground state's order (spins opposed in half of the Fe–Fe pairs at 5.94 Å)", "energy_meV_per_magnetic_atom": -7.4}, {"order": "spins opposed in 2/3 of the Fe–Fe pairs at 5.94 Å", "energy_meV_per_magnetic_atom": -6.2}, {"order": "parallel spins", "energy_meV_per_magnetic_atom": 0}, {"order": "no moments", "energy_meV_per_magnetic_atom": 3048}]}, "structure": {"cell": {"a": 8.406}, "sites": [["Ba", "8c", 0.25, 0.25, 0.25], ["La", "4a", 0, 0, 0], ["Fe", "4b", 0.5, 0.5, 0.5], ["O", "24e", 0.2767, 0, 0]], "relaxed_in": "r²SCAN+U (U = 2.5 eV on Fe)", "starting_structure": "a calculated one from the Alexandria database"}, "ground_state": {"method": "r²SCAN+U", "program": "dft", "energy_above_hull_meV_per_atom": 39}, "notes_on_the_results": {"notes": ["By their coarse meshes of k-points, the list's energies can be several meV off.", "Spins are opposed in half of the Fe–Fe pairs at 5.94 Å and in all at 8.41 Å. The spins form alternating (111) layers, 4.9 Å apart.", "This is the lowest state found from seven collinear starts. The list's distances and energies, per Fe, are from rougher runs with fewer k-points, on the structure relaxed from parallel spins. With the full k-points, and relaxed only where that promised a gain, this state lies 5.4 meV per Fe below parallel spins. Relaxing this order promised next to no gain, so its structure is the one to which the parallel start relaxed. In rougher runs, whose k-points may differ, another magnetic order has nearly the lowest one's energy, and a gap in r²SCAN+U that is about 0.5 eV narrower. In the list, the state at +3048 is a metal."]}}